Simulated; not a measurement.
{"film": "amorphous silicon oxycarbide with 9% C and no H", "guest": "Au", "method": "Plane-wave PAW DFT in our DFT code, at Γ, in fixed periodic cells with one added atom of the guest. Many starts were proposed by a learned potential, and r²SCAN found every structure here, with a cutoff of 330 eV, coarse grids and a held total spin. Energies are single points at those structures, with a free spin and the program's search for lower electronic states, in r²SCAN, r²SCAN+rVV10 and PBEsol at 570 eV, and in HSE06 and DD-PBE0 at 510 eV. (The cutoffs are smooth, and the program's warnings quote their upper ends, 10% higher.) Another method may prefer another site, spin or path than r²SCAN's. DD-PBE0 is PBE0 with 1/ε∞ of exact exchange, here 0.39. A full shell with a wide gap was tested for a magnetic state only in r²SCAN. There is no spin–orbit coupling, and no thermal or zero-point term. A cell's highest filled and lowest empty Kohn–Sham levels are given where they lie at the guest, shifted for its images, which can put them outside the gap.", "cells": "The film is modelled by 5 periodic cells, with no surface, which were chosen from 12 for a low energy and a wide gap. Each was built from chosen groups, with no dangling bond, by Wooten, Winer and Weaire's bond switching on our own rough springs, at a chosen 2.3 g/cm³, so its chemistry is assumed, and a deposited film has more defects. The learned potential PET-MAD-S 1.6 then relaxed each, with or without a brief anneal, and kept whichever of 50 or more local disturbances lowered it, and r²SCAN+rVV10 relaxed it to zero stress. This record uses 3 of them.", "check_against_measurements": "We found no measured energy of solution or charge level to check these against. Ten ions' bonds in silica, two silicate glasses and As₂Se₃ were a mean of 3.7% from those in X-ray absorption, and mostly too long, which missed our mark of 3%. The measured ions have compensating charges nearby, which these lack, and six are in a glass of another composition.", "known_errors": "Cells scatter by a median 0.14 eV, and in 10 trials another seed's first search moved the stablest energy by a mean of 0.15 eV (each about 6% of a typical one), and at worst by 0.65 eV. In cells four times as large, 9 energies at charge +1 moved by a mean of 0.02 eV (about 1%), 16 at +2 by 0.10 eV (2%), and 10 at higher charges by 0.25 eV (5%), and at worst by 0.53 eV. About a tenth of charged sites have a potential that is centred away from the guest, and can be further off. VASP's r²SCAN, at the same structures, differed from 21 energies of solution by a mean of 0.04 eV (1.5%). A search twice as hard found a site over 0.1 eV lower for 16 of 81 charges, and ended that much higher for 3. Real films have rarer and deeper sites, and other defects, than a few small cells do, and their density may differ.", "film_alone": {"atoms_in_a_cell": {"Si": 42, "C": 10, "O": 64}, "density_g_per_cm3": 2.38, "r²SCAN_permittivity_at_Γ_as_a_median_of_three_cells": {"static": 4.67, "optical": 2.57}, "gap_at_Γ_eV": {"r²SCAN": 5.34, "r²SCAN+rVV10": 5.29, "PBEsol": 4.69, "HSE06": 6.15, "DD-PBE0": 8.11}}, "definitions": "An energy of solution is that of moving one atom from its own crystal (fcc Au, relaxed in each semilocal method on a dense mesh), or from the vacuum, to the lowest site found in a cell. Any electrons go to or from the middle of that method's gap. A real contact sets another Fermi level, and each eV higher adds the charge × 1 eV, so a negative energy needn't mean that the metal dissolves. A charge is the whole cell's, and needn't be the guest's oxidation state. Its images are corrected by Kumagai and Oba's scheme. Charges from −1 to +3 were tried. A learned potential relaxed over 100 starts in a cell, in its voids and its bonds, and at each charge r²SCAN relaxed the lowest few and some others. The guest replaces no atom, so a slow reaction with the film could end lower. A charge has values only if r²SCAN leaves no loose electron, hole or spin in the film in at least half of the cells, though the film's own bonds may take up or give a pair of electrons. A level under 0 or over the gap lies in a band. Two of the film's atoms count as bonded up to 0.33 Å over their covalent radii's sum, unless both are Si, Ge, B or P and they share two or more N, O or C neighbours. A bond is listed as broken or made only if their distance also changes by over 0.5 Å, and a metal's contacts with metals, Si or Ge aren't listed.", "stablest_charge_at_mid-gap": {"r²SCAN": "−1", "r²SCAN+rVV10": "−1", "PBEsol": "−1", "HSE06": "−1", "DD-PBE0": "−1"}, "its_mean_energy_of_solution_eV": {"from_its_crystal": {"r²SCAN": 2.03, "r²SCAN+rVV10": 2.12, "PBEsol": 2.4}, "from_the_free_atom": {"r²SCAN": -1.4, "r²SCAN+rVV10": -1.7, "PBEsol": -1.33, "HSE06": -0.57, "DD-PBE0": -0.3}}, "references'_moments_μB": {"the_free_atom": 1.0}, "mean_charge_levels_over_the_valence_edge_eV": {"r²SCAN": {"+3/+1": -0.05, "+1/−1": 2.1}, "r²SCAN+rVV10": {"+3/+1": -0.04, "+1/−1": 2.11}, "PBEsol": {"+3/+1": -0.16, "+1/−1": 1.94}, "HSE06": {"+3/+1": 0.37, "+1/−1": 2.77}, "DD-PBE0": {"+3/+1": 1.36, "+1/−1": 3.94}}, "methods_agree_on": {"the_stablest_charge": true, "the_sign_from_its_crystal": true, "the_sign_from_the_free_atom": true}, "by_charge": {"−1": {"mean_from_its_crystal_eV": {"r²SCAN": 2.03, "r²SCAN+rVV10": 2.12, "PBEsol": 2.4}, "mean_from_the_free_atom_eV": {"r²SCAN": -1.4, "r²SCAN+rVV10": -1.7, "PBEsol": -1.33, "HSE06": -0.57, "DD-PBE0": -0.3}, "r²SCAN_lowest_sites": {"cell 1": {"from_its_crystal_eV": 1.84, "charge_correction_in_that_eV": 0.23, "film's_bonds_changed": {"broken": {"Si–C": 1}}, "neighbours_Å": "Si 2.25", "guest's_Bader_charge_e": -0.6, "cell's_moment_μB": 0, "lowest_empty_level": {"over_the_film's_valence_edge_eV": 5.53, "share_on_the_guest": 0.43}, "atoms_within_3.6_Å_of_the_guest_xyz": "Si -1.95 -0.66 0.93; O 1.34 -2.33 -0.73; O -0.77 2.41 -1.58; O -0.62 2.43 1.74; O -1.53 -1.61 2.17; O -1.98 0.11 -2.43; Si -1.01 1.38 -2.77; O -2.94 -1.51 -0.07; C -2.98 0.70 1.64; O 0.26 0.60 -3.46; O 2.82 -0.43 -2.11"}, "cell 2": {"from_its_crystal_eV": 2.39, "charge_correction_in_that_eV": 0.22, "film's_bonds_changed": {"broken": {"Si–C": 1}}, "neighbours_Å": "Si 2.28", "guest's_Bader_charge_e": -0.62, "cell's_moment_μB": 0, "lowest_empty_level": {"over_the_film's_valence_edge_eV": 5.35, "share_on_the_guest": 0.51}, "atoms_within_3.6_Å_of_the_guest_xyz": "Si -1.58 -0.62 -1.53; O -0.91 2.80 -0.80; O 1.19 -2.36 -1.53; O -2.92 -0.88 -0.62; O -1.20 -2.04 -2.28; O -0.80 -2.96 1.31; Si -0.70 2.25 -2.36; C -1.60 0.68 -2.89; O 0.89 1.96 -2.81; O 2.77 0.04 -2.20"}, "cell 3": {"from_its_crystal_eV": 1.86, "charge_correction_in_that_eV": 0.34, "film's_bonds_changed": {"broken": {"Si–O": 1}, "made": {"Si–O": 1}}, "neighbours_Å": "Si 2.26", "guest's_Bader_charge_e": -0.64, "cell's_moment_μB": 0, "highest_filled_level": {"over_the_film's_valence_edge_eV": 1.62, "share_on_the_guest": 0.75}, "atoms_within_3.6_Å_of_the_guest_xyz": "Si 1.12 1.96 -0.14; O 1.61 2.14 -1.70; O 2.50 1.83 0.74; O 0.19 3.18 0.35"}}}, "+1": {"mean_from_its_crystal_eV": {"r²SCAN": 3.17, "r²SCAN+rVV10": 3.18, "PBEsol": 3.22}, "mean_from_the_free_atom_eV": {"r²SCAN": -0.25, "r²SCAN+rVV10": -0.64, "PBEsol": -0.51, "HSE06": 0.03, "DD-PBE0": -0.06}, "r²SCAN_lowest_sites": {"cell 1": {"from_its_crystal_eV": 3.26, "charge_correction_in_that_eV": 0.32, "film's_bonds_changed": "none", "neighbours_Å": "O 2.14, O 2.17", "guest's_Bader_charge_e": 0.62, "cell's_moment_μB": 0, "highest_filled_level": {"over_the_film's_valence_edge_eV": -0.52, "share_on_the_guest": 0.73}, "lowest_empty_level": {"over_the_film's_valence_edge_eV": 3.31, "share_on_the_guest": 0.55}, "atoms_within_3.6_Å_of_the_guest_xyz": "O -1.91 -0.72 -0.65; O 2.11 -0.12 0.51; O 1.35 -2.29 -0.59; O 1.00 2.28 -1.65; Si 2.69 -1.65 0.03; Si -1.92 -2.32 -1.01; Si -3.21 0.29 -0.45; O -1.31 0.56 -3.06; O -2.72 1.67 -1.13; O -0.83 -2.49 -2.17; O 2.20 0.14 -2.60; O -1.46 -3.07 0.30; O -3.22 0.36 1.16; Si 3.22 0.94 1.14; Si 0.67 -2.95 -1.92"}, "cell 2": {"from_its_crystal_eV": 3.48, "charge_correction_in_that_eV": 0.3, "film's_bonds_changed": "none", "neighbours_Å": "O 2.03, O 2.06", "guest's_Bader_charge_e": 0.52, "cell's_moment_μB": 0, "lowest_empty_level": {"over_the_film's_valence_edge_eV": 3.7, "share_on_the_guest": 0.46}, "atoms_within_3.6_Å_of_the_guest_xyz": "O 1.01 1.53 0.88; O -1.14 -1.69 -0.29; O -2.75 0.37 -0.20; Si -0.33 -2.87 0.64; Si -2.71 -1.24 0.17; Si 2.54 0.93 1.32; Si 0.15 2.04 2.25; O 3.05 0.41 -0.11; O 2.18 -0.22 2.39; C 0.02 -2.27 2.43; O 1.00 -3.21 -0.23; Si -1.34 -0.94 3.03; C -0.89 0.88 3.30"}, "cell 3": {"from_its_crystal_eV": 2.79, "charge_correction_in_that_eV": 0.26, "film's_bonds_changed": {"broken": {"Si–O": 1}, "made": {"Si–O": 1}}, "neighbours_Å": "O 2.02, O 2.17", "guest's_Bader_charge_e": 0.55, "cell's_moment_μB": 0, "highest_filled_level": {"over_the_film's_valence_edge_eV": 0.06, "share_on_the_guest": 0.78}, "lowest_empty_level": {"over_the_film's_valence_edge_eV": 4.16, "share_on_the_guest": 0.34}, "atoms_within_3.6_Å_of_the_guest_xyz": "O 0.89 0.19 -1.81; O -1.26 -0.01 1.76; O -0.73 2.64 -0.68; O -2.76 1.13 -0.45; O -1.73 -2.53 0.99; Si 2.22 0.90 -2.24; Si -2.29 -1.34 1.99; Si -1.21 1.06 3.08; Si 0.70 3.36 -0.63"}}}, "+2": {"mean_from_its_crystal_eV": {"r²SCAN": 5.92, "r²SCAN+rVV10": 5.87, "PBEsol": 5.85}, "mean_from_the_free_atom_eV": {"r²SCAN": 2.5, "r²SCAN+rVV10": 2.05, "PBEsol": 2.12, "HSE06": 2.9, "DD-PBE0": 2.8}, "r²SCAN_lowest_sites": {"cell 1": {"from_its_crystal_eV": 5.69, "charge_correction_in_that_eV": 1.0, "film's_bonds_changed": {"broken": {"Si–C": 2, "Si–O": 1}, "made": {"Si–O": 1}}, "neighbours_Å": "C 1.93, O 2.19, Si 2.39", "guest's_Bader_charge_e": 0.04, "cell's_moment_μB": 1.0, "guest's_Hirshfeld_moment_μB": 0.13, "highest_filled_level": {"over_the_film's_valence_edge_eV": -0.51, "share_on_the_guest": 0.14}, "lowest_empty_level": {"over_the_film's_valence_edge_eV": 1.33, "share_on_the_guest": 0.16}, "atoms_within_3.6_Å_of_the_guest_xyz": "C -1.11 -0.93 -1.28; O 1.69 0.62 1.24; Si -1.10 1.83 -1.07; Si 1.67 -0.78 2.11; O 0.06 2.00 -2.16; O 1.74 -2.15 1.20; O -0.88 2.90 0.14; O 0.30 -0.85 2.98; O 2.10 0.29 -2.34; Si 1.69 1.81 -2.07; O -0.73 -2.74 1.54; Si -0.33 -1.77 -2.74; O 2.35 2.23 -0.65; Si 3.05 1.38 0.54; Si -2.88 -1.39 -1.18; O -2.85 1.68 1.32; Si 0.66 -3.38 1.00"}, "cell 2": {"from_its_crystal_eV": 6.6, "charge_correction_in_that_eV": 1.13, "film's_bonds_changed": {"broken": {"Si–C": 1}, "made": {"Si–O": 1}}, "neighbours_Å": "O 2.10, O 2.16, C 2.51", "guest's_Bader_charge_e": 0.62, "cell's_moment_μB": 1.0, "guest's_Hirshfeld_moment_μB": 0.25, "highest_filled_level": {"over_the_film's_valence_edge_eV": -0.79, "share_on_the_guest": 0.27}, "lowest_empty_level": {"over_the_film's_valence_edge_eV": 0.52, "share_on_the_guest": 0.26}, "atoms_within_3.6_Å_of_the_guest_xyz": "O -1.95 -0.61 -0.50; O 1.72 0.82 1.01; C -0.48 -0.23 2.46; Si 0.75 1.05 2.34; O -0.42 -2.68 -0.51; Si -1.97 -2.32 -0.14; Si -3.03 0.64 0.09; O 0.13 2.50 2.10; Si 3.16 -0.03 1.10; Si -0.70 -2.03 2.66; C -2.64 1.73 1.59"}, "cell 3": {"from_its_crystal_eV": 5.47, "charge_correction_in_that_eV": 1.17, "film's_bonds_changed": {"broken": {"Si–C": 2}, "made": {"Si–O": 1}}, "neighbours_Å": "C 2.10, C 2.10, O 2.11, O 2.22", "guest's_Bader_charge_e": 0.67, "cell's_moment_μB": 1.0, "highest_filled_level": {"over_the_film's_valence_edge_eV": -1.28, "share_on_the_guest": 0.04}, "lowest_empty_level": {"over_the_film's_valence_edge_eV": 1.05, "share_on_the_guest": 0.22}, "atoms_within_3.6_Å_of_the_guest_xyz": "C 0.27 2.08 0.19; C -2.06 0.02 -0.41; O -0.61 -2.01 0.24; O 2.01 -0.48 0.81; Si -2.28 -1.74 0.17; Si -0.14 2.04 2.03; O 0.80 0.86 2.71; Si -2.08 0.51 -2.23; O -1.68 1.51 2.13; Si -2.70 1.32 0.84; Si 2.26 0.55 2.11; O -1.13 1.86 -2.27; Si -1.00 2.85 -0.96; Si 2.38 -2.09 0.45; O 1.99 -2.42 -1.07; Si 1.94 2.85 0.00; O -1.43 -0.70 -3.15; Si -0.04 -3.50 0.72"}}}, "+3": {"mean_from_its_crystal_eV": {"r²SCAN": 8.61, "r²SCAN+rVV10": 8.54, "PBEsol": 8.23}, "mean_from_the_free_atom_eV": {"r²SCAN": 5.18, "r²SCAN+rVV10": 4.72, "PBEsol": 4.49, "HSE06": 5.44, "DD-PBE0": 5.32}, "r²SCAN_lowest_sites": {"cell 1": {"from_its_crystal_eV": 8.83, "charge_correction_in_that_eV": 2.21, "film's_bonds_changed": {"broken": {"Si–C": 2, "Si–O": 1}, "made": {"Si–O": 2}}, "neighbours_Å": "C 1.89, O 2.12, Si 3.01", "guest's_Bader_charge_e": 0.37, "cell's_moment_μB": 0, "lowest_empty_level": {"over_the_film's_valence_edge_eV": -0.35, "share_on_the_guest": 0.18}, "atoms_within_3.6_Å_of_the_guest_xyz": "C 0.33 1.09 -1.50; O 0.39 -1.51 1.43; O -2.37 -1.56 -0.64; O -0.01 -1.57 -2.48; Si 0.80 -0.21 -2.83; Si 1.84 -2.16 0.86; O -2.86 0.91 -0.16; Si -2.68 -0.16 -1.36; Si 0.38 -0.80 2.96; O 1.43 0.44 2.71; O 2.88 -0.93 0.99; O 1.63 -2.67 -0.63; Si 0.12 2.94 -1.27; O -1.15 -0.37 3.11; Si 2.78 0.53 1.78; Si 0.51 -2.94 -1.78; O 2.92 1.81 0.82"}, "cell 2": {"from_its_crystal_eV": 9.2, "charge_correction_in_that_eV": 2.03, "film's_bonds_changed": {"broken": {"Si–O": 1, "Si–C": 1}, "made": {"Si–O": 2}}, "neighbours_Å": "O 1.94, O 2.11, C 2.12, O 2.36", "guest's_Bader_charge_e": 0.92, "cell's_moment_μB": 0, "lowest_empty_level": {"over_the_film's_valence_edge_eV": 0.03, "share_on_the_guest": 0.35}, "atoms_within_3.6_Å_of_the_guest_xyz": "O -1.38 0.68 -1.18; O 1.42 -0.41 1.51; C -0.38 1.51 1.44; O 0.69 -1.58 -1.62; Si 1.44 1.25 1.91; Si -1.67 -0.20 -2.52; Si -1.83 0.69 2.47; Si -0.58 -2.73 -1.60; O -2.91 0.39 1.33; O 2.53 1.85 0.89; O -0.53 -3.22 -0.06; O -1.83 -1.78 -2.06; O -1.17 -0.69 2.99; Si -0.95 3.11 0.65; Si 1.00 -0.91 -3.14; Si 1.60 -1.70 2.59; O -0.35 -0.10 -3.48"}, "cell 3": {"from_its_crystal_eV": 7.81, "charge_correction_in_that_eV": 2.19, "film's_bonds_changed": {"broken": {"Si–C": 3}, "made": {"Si–O": 1, "C–C": 1}}, "neighbours_Å": "C 2.03, O 2.23, Si 2.34, Si 2.51, O 2.55", "guest's_Bader_charge_e": -0.22, "cell's_moment_μB": 0, "lowest_empty_level": {"over_the_film's_valence_edge_eV": 0.94, "share_on_the_guest": 0.27}, "atoms_within_3.6_Å_of_the_guest_xyz": "C 1.21 -1.50 0.63; O -1.94 0.98 -0.50; Si 0.53 1.72 1.49; Si 0.93 0.53 -2.27; O -0.38 -2.03 -1.50; Si -0.25 -2.57 0.03; O 0.61 2.75 0.28; O -0.55 0.91 -2.71; C -1.19 1.50 2.27; O -1.67 -2.39 0.80; Si -2.46 1.66 0.93; Si -1.88 1.59 -2.04; C 2.13 -1.50 1.92; Si 3.01 -1.23 0.32; O 1.55 -0.83 -2.77; O 2.07 1.58 -2.21; C 2.03 1.51 2.50; Si 0.78 -2.26 -2.66; O 3.56 0.31 0.30"}}}}, "charges_with_no_value": {"0": "In r²SCAN much of the spin lies in the film, away from the guest, in most or all of the cells."}, "doubts": ["Some of these results are doubtful; see the notes after them."], "notes_on_the_results": {"doubts": ["No lower charge than the stablest was tried.", "At charge +2, the cells' sites rank quite differently in DD-PBE0 than in r²SCAN, so the mean there is probably too high, and its levels unsure."]}, "run_times": ["the guest's starting places, by geometry alone, 3 runs: 11 to 14 s each on 4 vCPUs (AMD EPYC 9755).", "relaxations with a learned potential, and not DFT, 30 runs (117 atoms): 3 to 23 s each on one shared H100.", "relaxations at each charge, in r²SCAN at the searches' cutoff, in our DFT code, 3 runs (117 atoms): 105 to 165 s each on one H100.", "single points in r²SCAN, then r²SCAN+rVV10, then PBEsol, with the search for lower states, in our DFT code, 15 runs (116 to 117 atoms): 46 to 274 s each on 8 vCPUs (AMD EPYC, AMD EPYC 9755).", "single points in HSE06, then DD-PBE0, with the search for lower states, in our DFT code, 3 runs (116 atoms): 15 to 24 s each on one H200.", "single points in HSE06, then DD-PBE0, with the search for lower states, in our DFT code, 12 runs (117 atoms): 15 to 50 s each on one H100.", "relaxations of the film with the guest taken out, in r²SCAN at the searches' cutoff, in our DFT code, 3 runs (116 atoms): 245 to 510 s each on 4 vCPUs (AMD EPYC 9755).", "single points in r²SCAN, with the search for lower states, in our DFT code, 3 runs (116 atoms): 65 to 251 s each on 8 vCPUs (AMD EPYC 9755).", "relaxations at each charge, in r²SCAN at the searches' cutoff, in our DFT code (117 atoms): 402 s on 4 vCPUs (AMD EPYC 9755).", "the free atom in r²SCAN, in our DFT code (1 atoms): 26 s on 8 vCPUs (AMD EPYC).", "the free atom in r²SCAN+rVV10, in our DFT code (1 atoms): 33 s on 8 vCPUs (AMD EPYC).", "the free atom in PBEsol, in our DFT code (1 atoms): 16 s on 8 vCPUs (AMD EPYC).", "the free atom in HSE06, in our DFT code (1 atoms): 22 s on 8 vCPUs (AMD EPYC).", "the free atom in DD-PBE0, in our DFT code (1 atoms): 54 s on 8 vCPUs (AMD EPYC 9755).", "the guest's own crystal, relaxed in r²SCAN, in our DFT code (1 atoms): 10 s on 8 vCPUs (AMD EPYC).", "the guest's own crystal, relaxed in r²SCAN+rVV10, in our DFT code (1 atoms): 11 s on 8 vCPUs (AMD EPYC).", "the guest's own crystal, relaxed in PBEsol, in our DFT code (1 atoms): 8 s on 8 vCPUs (AMD EPYC)."]}